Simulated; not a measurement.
{"formula": "KPuBr4", "space_group": "C2/m", "property": "refractive index and optical absorption", "method": {"name": "r²SCAN+rVV10 by independent particles, moved to HSE06's gap, without excitons, local fields, phonons or spin–orbit coupling", "program": "dft", "known_error": "We have no test on magnets, and in our tests on 54 other crystals with direct gaps over 1.2 eV, it missed the refractive index measured below the gap by 3% on average."}, "notes": ["Spin–orbit coupling, which is left out, splits a partly filled f shell, and may change the gap and this spectrum markedly.", "The onsets share the error of HSE06's gap. We have no test on such magnets, and in our tests on four magnetic dioxides of actinides HSE06 missed the measured gap by 0.3 eV on average.", "Coordinates of k are in the reciprocal axes of the conventional cell.", "The remaining notes are on the crystal's structure and ground state.", "A partly filled 5f shell has several states in r²SCAN, and a calculation can end in one that is up to 0.1 eV per atom above the lowest, with another gap and another ranking of the magnetic orders.", "r²SCAN puts the filled 5f levels of plutonium too high and the empty ones too low, so the real gap may be much wider than r²SCAN's, as it was by 1.5 to 2 eV in our tests of three dioxides.", "r²SCAN+rVV10 can choose the wrong magnetic order, or give one to a crystal that really has none."], "caution": "Some of these results are doubtful; see the notes after them.", "values": {"refractive_index_at_long_wavelengths": 1.73, "electronic_permittivity": 2.99, "refractive_index_at_589_nm": 1.76, "refractive_index_at_589_nm_by_polarisation": {"at 14° from a": 1.71, "along b": 1.78, "at 29° from c": 1.78}, "birefringence_at_long_wavelengths": 0.063, "birefringence_at_589_nm": 0.068, "abbe_number": 36, "onset_of_direct_absorption_at_1_per_μm_eV": 3.37, "onset_above_band_gap_eV": 0.33, "onset_of_direct_absorption_at_10_per_μm_eV": 5.31, "direct_absorption_at_589_nm_per_μm": 0, "efficiency_of_an_ideal_solar_cell_0.5_μm_thick_by_direct_absorption_percent": 0.9}, "structure": {"cell": {"a": 11.889, "b": 4.52, "c": 8.29, "beta": 104.87}, "sites": [["K", "2a", 0, 0, 0], ["Pu", "2d", 0, 0.5, 0.5], ["Br", "4i", 0.1272, 0, 0.4078], ["Br", "4i", 0.3662, 0, 0.1653]], "relaxed_in": "r²SCAN+rVV10", "starting_structure": "a calculated one from the Alexandria database"}, "ground_state": {"method": "r²SCAN+rVV10", "program": "dft", "energy_above_hull_meV_per_atom": 71, "magnetic_order": "ferromagnetic", "kind_of_order_is_decided_in_this_method": false}, "notes_on_the_results": {"notes": ["Every transition is moved up by 2.42 eV, which makes the least direct gap 3.33 eV, as in HSE06. The band gap in HSE06 is 3.04 eV, and without phonons nothing is absorbed between the two.", "The transition across r²SCAN+rVV10's least direct gap, at a point near k = (0, 0.48, 0), is forbidden or nearly so: its Kane energy 2|p|²/m is under 0.01 eV. No transition at that point up to 3.0 eV higher has a mean Kane energy of 1 eV.", "Some polarisation reaches 1 per μm at 3.35 eV, and each has done so by 4.20 eV. But they don't all reach it at once until 5.22 eV.", "Up to 10 eV, the mean ε₂, smoothed by 0.1 eV, has peaks of 1.7 at 6.4 eV and 3.3 at 9.2 eV.", "Sunlight (AM1.5G) offers 1.6 mA/cm² above the band gap of 3.04 eV, of which a film 500 nm thick on a mirror, with no reflection at its front, absorbs 0.4 by direct transitions. With only the radiative loss of a perfect absorber with that gap, a film's efficiency would be 0.9%. That is as uncertain as the absorption near the edge.", "The shift exceeds the gap that it corrects, so the strength of the absorption near the edge is uncertain. Where that absorption is strong, the index is uncertain too, even at long wavelengths. In a magnet one shift for all transitions is crude, and those within an ion's own shell, which colour many such crystals, are missing. Local fields would lower the index and the absorption most for light polarised perpendicular to its layers. In our tests on four layered semiconductors, that index less the one within the layers was 0.2 to 0.6 too high, so a large birefringence may be half the real one, and a small one many times too small or of the wrong sign. With Pu, spin–orbit coupling could lower the edge by anything from almost nothing to about 1.2 eV, and no value from this spectrum is corrected for that. If p, d or f levels of Pu form a band edge, spin–orbit coupling mixes them, which can brighten a weak or forbidden transition, though not one that parity forbids, and can shrink the spread between polarisations. r²SCAN+rVV10 misplaces the f levels of Pu, so the transitions from or to them are unreliable.", "The remaining notes are on the crystal's structure and ground state.", "The ground state's moments on plutonium are the spins alone, without the orbital moments that spin–orbit coupling brings. The real moments on plutonium, and their order, may be quite different, or they may vanish.", "The magnetic order is undecided, since the lowest states are too close to rank with confidence."]}, "run_times": {"this_property": ["HSE06 single point with band energies, 2 runs (6 atoms, 36 k-points, bands at 4 k-points, spin-polarised): 66 s to 2.1 min each on 16 vCPUs.", "PBEsol+U single point, 2 runs (6 atoms, 15 k-points, spin-polarised): 8 to 10 s each on 4 vCPUs (Intel Xeon).", "PBEsol+U search for the lowest filling of the orbitals (6 atoms, 15 k-points, spin-polarised, light settings): 16 s on 4 vCPUs (Intel Xeon).", "r²SCAN+rVV10 single point with independent-particle optics, 2 runs (6 atoms, 240 k-points, spin-polarised): 55 s (1 k-point for the optics, 23 empty bands) and 64 s (50 empty bands, k·p interpolation between the k-points) on 16 vCPUs.", "Together these used 86 vCPU-minutes."]}}